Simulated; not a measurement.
{"fragment": "SiHOCH(CH2N(CH3)2)(CH3)", "formula": "SiC5H13NO", "face": "δ-Ni₂Si(100)", "about": "Part of a network of reactions for the thermal atomic layer deposition of Ni2Si on itself. The slab was cut from the crystal at rev-vdW-DF2's lattice (a = 5.016, b = 3.715, c = 7.040 Å), and is 6.9 Å thick, with its lowest 44% of atoms held and Ni outermost. In rev-vdW-DF2 it had the lowest surface energy, by only 1 to 3%, of 57 endings of 9 low-index faces that aren't polar, each in its smallest cell, at chemical potentials midway between those of the film's equilibria with its two neighbouring solids. In rev-vdW-DF2's tests of this slab with Cl, CO and an adatom, a finer k-mesh than the energies' moved an energy of adsorption by up to 0.007 eV (0.5%), a wider cell (where the site was the same) by 0.009 eV (0.7%), and more held layers by 0.07 eV (5.0%), where the percentages are of those energies' mean size. The film is taken to be this form of the crystal, though it may grow in another, or be amorphous.", "method": "Plane-wave PAW DFT. rev-vdW-DF2 made the structures and vibrations, from starts that learned potentials proposed, and r²SCAN+rVV10, optB88-vdW and RPBE are single points on those structures. optB88-vdW is close kin to rev-vdW-DF2, so their agreement shows little, and RPBE has no dispersion, so it binds large fragments too weakly. A star marks what is adsorbed. Each fragment is alone in its cell on a clean face, where a film that grows is crowded and rough. Energies are electronic, with no zero-point energy unless they say so. The slab is Ni48Si24, with its lowest 32 atoms held, in a cell of 1.05 nm² by 25 Å, with a dipole correction. Its k-mesh is 2×2 shifted for structures and 3×3 for energies, which are extrapolated from a Gaussian smearing of 0.2 eV. Each energy had a search for lower electronic states. rev-vdW-DF2's also tested for a magnet, and the other methods have spin only where it found one. Free molecules and solids were relaxed in rev-vdW-DF2 too, in cells and meshes of their own, and each method has one cutoff for them and the slab. Atoms count as bonded within 1.22 times the sum of their covalent radii plus 0.1 Å, and hollows of different stacking aren't told apart. Wavenumbers are with the slab held still, so by the reduced mass the stretch of a bond to one of its atoms is too low, by up to about half where that atom is much the lighter.", "search": "The learned potential PET-MAD relaxed 112 starts, which were made by docking it at random sites. It then tried 96 changes to the lowest. Another learned potential relaxed 144 more starts. DFT relaxed 5 of the proposed structures.", "known_errors": ["Against 9 binding energies of H, O and small molecules on Ru, Rh and Ir, derived from measurements, the mean absolute error was 0.33 eV (29% of the mean size) in rev-vdW-DF2, 0.49 (43%) in r²SCAN+rVV10, 0.33 (29%) in optB88-vdW and 0.29 (25%) in RPBE. In rev-vdW-DF2, all of them were too strong. RPBE's error is mostly that of NH₃ and two alkanes, which it binds too weakly or not at all. In rev-vdW-DF2, 7 differences between them of over 0.2 eV (0.61 on average) were 25% off, and 100% had the right sign. So rev-vdW-DF2 missed our pass mark (0.2 eV and 25%, with differences under 50% off and 85% right in sign). Trends between faces are barely tested. No measured case had a halogen, a precursor or a large ligand, or was on Mo or a compound.", "A random 75 early fragments were searched again, about three times as hard and from another seed. In rev-vdW-DF2 that found a state over 0.1 eV lower (3% of a mean formation energy) in 6 of them, by at most 0.8 eV. The larger ones among them had had about 50 to 65 starts on PET-MAD, where later ones have 112."], "first_starts_that_became_something_else_on_PET-MAD": {"cyclo[CH(CH3)CH2N(CH3)2SiHO]*": 8, "SiOCH(CH2N(CH3)2)(CH3)* + H*": 7, "dmap* + SiH*": 1}, "formation_energy_eV": {"reaction": "5 CH4(g) + NH3(g) + H2O(g) + SiH4(g) → SiHOCH(CH2N(CH3)2)(CH3)* + 8 H2(g)", "rev-vdW-DF2": 1.53, "r²SCAN+rVV10": 1.86, "optB88-vdW": 1.44, "RPBE": 4.4, "range": "2.96 eV, 128% of their mean size (0.42 eV without RPBE)", "signs": "agree"}, "in_rev-vdW-DF2": {"bonded": "N to 1 Ni; Si to 2 Ni", "bonds_to_the_slab_Å": {"N10–Ni(s)": [2.06], "Si20–Ni(s)": [2.24, 2.27]}, "own_bonds_Å": {"C1–C5": 1.52, "C5–C7": 1.52, "C7–N10": 1.5, "N10–C11": 1.49, "N10–C15": 1.49, "C5–O19": 1.43, "O19–Si20": 1.67, "Si20–H21": 1.5}, "bader_charge_e": 0.38, "bader_charges_e": {"C1": 0.02, "C5": 0.49, "C7": 0.29, "N10": -0.91, "C11": 0.29, "C15": 0.28, "O19": -1.33, "Si20": 1.73}, "work_function_eV": {"clean": 4.95, "with_it": 4.12}, "d_band_centre_of_the_bonded_atoms_when_clean_eV": -1.43, "largest_move_of_a_slab_atom_Å": 0.25, "wavenumbers_cm-1": "57 59 80 108 158 174 181 203 215 228 254 280 298 318 336 343 426 455 468 513 527 693 801 824 881 904 951 973 994 1046 1080 1090 1121 1139 1168 1205 1253 1278 1327 1350 1364 1387 1399 1417 1419 1426 1433 1439 1440 1444 2077 2744 2887 2894 2905 2940 2979 2985 3006 3013 3017 3030 3047", "poses_and_their_eV_above_it_on_the_structures_mesh": [["N to 1 Ni; Si to 2 Ni", 0.0], ["N to 1 Ni; Si to 3 Ni and 1 Si; H to 1 Ni", 0.04], ["N to 1 Ni; Si to 2 Ni and 1 Si; H to 1 Ni", 0.2], ["N to 1 Ni; Si to 3 Ni and 2 Si; H to 1 Ni", 0.23]], "structure_Å": "C1 0.00 0.00 3.07; H2 -0.49 0.96 2.82; H3 1.03 0.04 2.70; H4 0.02 -0.13 4.16; C5 -0.73 -1.16 2.40; H6 -0.73 -0.98 1.30; C7 -2.18 -1.21 2.86; H8 -2.59 -0.20 2.70; H9 -2.22 -1.43 3.94; N10 -3.12 -2.15 2.16; C11 -4.50 -1.77 2.59; H12 -4.72 -0.74 2.25; H13 -4.57 -1.82 3.69; H14 -5.22 -2.45 2.14; C15 -2.90 -3.55 2.61; H16 -2.93 -3.59 3.72; H17 -3.69 -4.18 2.20; H18 -1.93 -3.92 2.25; O19 -0.02 -2.37 2.69; Si20 0.77 -3.37 1.61; H21 1.69 -4.08 2.57; Ni(s) -3.06 -2.06 0.10; Ni(s) 1.32 -2.75 -0.47; Ni(s) -0.37 -4.53 0.03"}, "run_times": ["a search for a fragment's poses with the learned potential PET-MAD (93 atoms): 920 s on 16 vCPUs (AMD EPYC).", "relaxations with a learned potential, and not DFT (93 atoms): 64 s on one shared H100.", "rev-vdW-DF2 relaxation of a slab, 6 runs (72 to 93 atoms): 23 to 691 s each on 16 vCPUs (AMD EPYC, Intel Xeon).", "rev-vdW-DF2 single point on a slab, with a search for lower electronic states, 4 runs (72 to 93 atoms): 17 to 264 s each on 16 vCPUs (AMD EPYC).", "r²SCAN+rVV10 single point on a slab, with a search for lower electronic states, 2 runs (72 to 93 atoms): 100 to 238 s each on 16 vCPUs (AMD EPYC, Intel Xeon).", "optB88-vdW single point on a slab, with a search for lower electronic states, 2 runs (72 to 93 atoms): 37 to 117 s each on 16 vCPUs (AMD EPYC, Intel Xeon).", "RPBE single point on a slab, with a search for lower electronic states, 2 runs (72 to 93 atoms): 30 to 70 s each on 16 vCPUs (AMD EPYC, Intel Xeon).", "rev-vdW-DF2 force constants of an adsorbate by finite differences in the DFT code, 4 runs (93 atoms): 525 to 985 s each on 16 vCPUs (AMD EPYC)."]}